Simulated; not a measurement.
{"formula": "Cd2MnSe3", "space_group": "Cc", "property": "refractive index and optical absorption", "method": {"name": "r²SCAN+rVV10 by independent particles, moved to HSE06's gap, without excitons, local fields, phonons or spin–orbit coupling", "program": "dft", "known_error": "We have no test on magnets, and in our tests on 54 other crystals with direct gaps over 1.2 eV, it missed the refractive index measured below the gap by 3% on average."}, "notes": ["In a magnet one shift for all transitions is crude, and those within an ion's own shell, which colour many such crystals, are missing.", "The onsets share the error of HSE06's gap. In our tests on eight chalcogenides of divalent manganese, HSE06 missed the measured gap by 0.3 eV on average, and was about 1 eV too narrow in the one oxide.", "The remaining notes are on the crystal's structure and ground state.", "Without a U, the gap in r²SCAN+rVV10 of a compound with moments on an open d shell can be several times too narrow.", "r²SCAN+rVV10 can choose the wrong magnetic order, or give one to a crystal that really has none."], "caution": "Some of these results are doubtful; see the notes after them.", "values": {"refractive_index_at_long_wavelengths": 2.44, "electronic_permittivity": 5.93, "refractive_index_at_589_nm": 2.76, "refractive_index_at_589_nm_by_polarisation": {"at 8° from c": 2.75, "at 31° from b": 2.77, "at 32° from a": 2.78}, "birefringence_at_long_wavelengths": 0.003, "birefringence_at_589_nm": 0.032, "abbe_number": null, "onset_of_direct_absorption_at_1_per_μm_eV": 2.09, "onset_above_band_gap_eV": 0.05, "onset_of_direct_absorption_at_10_per_μm_eV": 3.35, "direct_absorption_at_589_nm_per_μm": 1.3, "efficiency_of_an_ideal_solar_cell_0.5_μm_thick_by_direct_absorption_percent": 20.3}, "structure": {"cell": {"a": 7.36, "b": 12.747, "c": 7.345, "beta": 109.38}, "sites": [["Cd", "4a", 0, 0.0838, 0], ["Cd", "4a", 0.0013, 0.2526, 0.4999], ["Mn", "4a", 0.0018, 0.4192, 0.0018], ["Se", "4a", 0.119, 0.4231, 0.3657], ["Se", "4a", 0.1217, 0.2572, 0.8806], ["Se", "4a", 0.1383, 0.0841, 0.381]], "relaxed_in": "r²SCAN+rVV10", "starting_structure": "a calculated one from the Alexandria database"}, "ground_state": {"method": "r²SCAN+rVV10", "program": "dft", "energy_above_hull_meV_per_atom": 12, "magnetic_order": "antiferromagnetic"}, "notes_on_the_results": {"notes": ["Every transition is moved up by 0.62 eV, which makes the least direct gap 2.04 eV, as in HSE06. That is also its band gap.", "The transition across r²SCAN+rVV10's least direct gap is allowed: its Kane energy 2|p|²/m is 2.09 eV, as a mean over polarisations. Another strong transition lies only 0.06 eV higher, and isn't counted.", "The polarisations' onsets lie close together: their spread, from where one reaches 1 per μm to where all do, is 0.08 eV.", "Up to 9 eV, the mean ε₂, smoothed by 0.1 eV, has peaks of 7.4 at 5.0 eV, 7.3 at 6.8 eV and 7.0 at 7.9 eV.", "Light of 589 nm lies above the direct gap, so the index there is the real part of a complex one, which we haven't tested and which can change fast with the wavelength. The mean index rises by 0.1087 from 656 to 486 nm, for an Abbe number of 16.2, which doesn't count, since the crystal absorbs at or near those wavelengths.", "Sunlight (AM1.5G) offers 13.7 mA/cm² above the band gap of 2.04 eV, of which a film 500 nm thick on a mirror, with no reflection at its front, absorbs 12.7. With only the radiative loss of a perfect absorber with that gap, a film's efficiency would be 20.3%."]}, "run_times": {"this_property": ["HSE06 single point with band energies (24 atoms, 12 k-points, bands at 7 k-points, spin-polarised): 4.2 min on 32 vCPUs (Intel Xeon).", "r²SCAN+rVV10 single point with independent-particle optics (24 atoms, 75 k-points, 342 bands, k·p interpolation between the k-points, spin-polarised): 10 min on 16 vCPUs (Intel Xeon).", "r²SCAN+rVV10 single point with independent-particle optics (24 atoms, 75 k-points, 1 k-point for the optics, 57 empty bands, spin-polarised): 4.7 min on 16 vCPUs (Intel Xeon).", "Together these used 6.1 vCPU-hours."]}}